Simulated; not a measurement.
{"fragment": "I", "formula": "I", "covered_by": "F*, 12 in the cell, or 11.8 a nm²", "face": "Ru(0001)", "about": "Part of a network of reactions for the thermal atomic layer deposition of Ru on itself. The slab was cut from the crystal at rev-vdW-DF2's lattice (a = 2.711, c = 4.276 Å), and is 6.4 Å thick, with its lowest 50% of atoms held. In rev-vdW-DF2's tests of this slab with Cl, CO and an adatom, a finer k-mesh than the energies' moved an energy of adsorption by up to 0.01 eV (0.5%), a wider cell (where the site was the same) by 0.01 eV (0.6%), and more held layers by 0.07 eV (3.3%), where the percentages are of those energies' mean size.", "method": "Plane-wave PAW DFT in our DFT code. rev-vdW-DF2 made the structures and vibrations, from starts that learned potentials proposed, and r²SCAN+rVV10, optB88-vdW and RPBE are single points on those structures. optB88-vdW is close kin to rev-vdW-DF2, so their agreement shows little. RPBE has no dispersion, so it binds large fragments too weakly, to the slab and to each other. A star marks what is adsorbed. Energies are electronic, with no zero-point energy unless they say so. PET-MAD ran with D3 dispersion. The slab is Ru64, with its lowest 32 atoms held, in a cell of 1.02 nm² by 22.5 Å, with a dipole correction. Its k-mesh is 2×2 shifted for structures and 3×3 shifted for energies, which are extrapolated from a Gaussian smearing of 0.2 eV. Each energy had a search for lower electronic states. rev-vdW-DF2's also tested for a magnet, and the other methods have spin only where it found one. In a bond or a structure the slab's atoms are marked (s) and the layer's (l), and z is from the slab's highest atom under the layer alone. Atoms count as bonded within 1.22 times the sum of their covalent radii plus 0.1 Å, and hollows of different stacking aren't told apart. Wavenumbers are with the slab held still, so by the reduced mass the stretch of a bond to one of its atoms is too low, by up to about half where that atom is much the lighter. The layer is held still too, so the stretch of a heavy atom's bond to one of its light atoms can be several times too low. The layer's copies are spectators, and whatever the equation names is added to them. Every structure has that same count, which stay whole on the slab but are arranged anew, and its energy is taken against the layer alone, as its own search arranged it, which needn't be the lowest way. What is added can squeeze the spectators into the rest of a small cell, which can cost more than on a wide face at this coverage. Only a metal atom that is added, bare or in a complex, may bond to spectators, and not if one of its ligands is their like. Any other bond to one counts as another species, and so as another step. Whether such a layer would form, or last at a process's temperature, isn't tested here.", "the_layer_alone_in_rev-vdW-DF2": {"copies_by_their_bonds": {"F to 3 Ru": 8, "F to 1 Ru": 4}}, "known_errors": ["Against 9 binding energies of H, O and small molecules on Ru, Rh and Ir, derived from measurements, the mean absolute error was 0.33 eV (29% of the mean size) in rev-vdW-DF2, 0.49 (43%) in r²SCAN+rVV10, 0.33 (29%) in optB88-vdW and 0.29 (25%) in RPBE. In rev-vdW-DF2, all of them were too strong. RPBE's error is mostly that of NH₃ and two alkanes, which it binds too weakly or not at all. In rev-vdW-DF2, 7 differences between them of over 0.2 eV (0.61 on average) were 25% off, and 100% had the right sign. So rev-vdW-DF2 missed our pass mark (0.2 eV and 25%, with differences under 50% off and 85% right in sign). Trends between faces are barely tested. No measured case had a halogen, a precursor or a large ligand, or was on Mo or a compound.", "That check is of clean faces. Among spectators only two values were checked, water's binding among O on Ru and CO's barrier to burning among O on Rh (with 0.44 of a layer, against the measured 0.5), and the mean absolute error was 0.18 eV (20% of the mean size) in rev-vdW-DF2, 0.33 (37%) in r²SCAN+rVV10, 0.18 (21%) in optB88-vdW and 0.27 (30%) in RPBE. These are too few for a pass.", "A lower arrangement may exist. A fragment that is no step's reactant has seldom had such a start.", "Of 161 random states and tops on covered faces, a search twice as long from another seed found one lower by over 0.1 eV for 29 (18%), by 1.12 eV at most, and only a higher one for 25. It found one for 1 of the 2 that had none.", "In 14 random cases with no spin in the narrower cells, VASP's r²SCAN+rVV10 gave the saddles' heights over their two ends within 0.008 eV of this program's on average (1.0% of their mean size), and 0.04 eV at worst."], "search": "The learned potential PET-MAD relaxed 72 starts, and then 32 changes to the lowest. Some were set aside, as it bonded to a spectator (16 starts). Another learned potential relaxed the lowest again. DFT relaxed 3 of the proposed structures.", "reaction": "I(g) → I*", "its_energy_eV": {"covered": {"rev-vdW-DF2": -2.49, "r²SCAN+rVV10": -2.5, "optB88-vdW": -2.39, "RPBE": -1.49, "range": "1.01 eV, 46% of their mean size (0.11 eV without RPBE)", "signs": "agree"}, "clean": {"rev-vdW-DF2": -3.7, "r²SCAN+rVV10": -3.9, "optB88-vdW": -3.61, "RPBE": -2.98}}, "rise_from_the_clean_face_eV": {"rev-vdW-DF2": 1.21, "r²SCAN+rVV10": 1.4, "optB88-vdW": 1.22, "RPBE": 1.48, "range": "0.27 eV, 20% of their mean size (0.19 eV without RPBE)", "signs": "agree"}, "in_rev-vdW-DF2": {"bonded": "I to 3 Ru", "bonded_on_the_clean_face": "I to 3 Ru", "bonds_to_the_slab_Å": {"I1–Ru(s)": [2.67, 2.75, 2.76]}, "bader_charge_e": 0.17, "work_function_eV": {"the_layer_alone": 7.5, "with_it": 7.18}, "wavenumbers_cm-1": "76 80 148", "to_the_nearest_spectators_Å": ["I1–F(l) 3.11", "I1–F(l) 3.25", "I1–F(l) 3.26"], "structure_Å": "I1 0.00 0.00 2.18; Ru(s) -1.33 -0.88 -0.07; Ru(s) 0.00 1.41 -0.09; Ru(s) 1.34 -0.88 -0.06; F(l) -0.01 -3.09 1.86; F(l) 2.94 1.36 1.86; F(l) -2.94 1.37 1.86"}, "run_times": ["a search for a fragment's layers with the learned potential PET-MAD (88 atoms): 1,569 s on 16 vCPUs (AMD EPYC).", "anneals by molecular dynamics, and relaxations with a learned potential, and not DFT (76 atoms): 120 s on one shared H100.", "relaxations with a learned potential, and not DFT, 2 runs (76 to 77 atoms): 2 s each on one shared H100.", "rev-vdW-DF2 relaxation of a slab in our DFT code, 7 runs (76 to 77 atoms): 44 to 176 s each on 16 vCPUs (AMD EPYC, Intel Xeon).", "rev-vdW-DF2 single point on a slab in our DFT code, with a search for lower electronic states, 3 runs (76 to 77 atoms): 32 to 678 s each on 16 vCPUs (AMD EPYC, Intel Xeon).", "a search for a fragment's poses with the learned potential PET-MAD (65 atoms): 50 s on 16 vCPUs (AMD EPYC).", "a search for a fragment's poses among spectators with the learned potential PET-MAD (77 atoms): 247 s on 16 vCPUs (AMD EPYC).", "r²SCAN+rVV10 single point on a slab in our DFT code, with a search for lower electronic states, 2 runs (76 to 77 atoms): 122 to 232 s each on 16 vCPUs (AMD EPYC, Intel Xeon).", "optB88-vdW single point on a slab in our DFT code, with a search for lower electronic states, 2 runs (76 to 77 atoms): 39 to 82 s each on 16 vCPUs (AMD EPYC).", "RPBE single point on a slab in our DFT code, with a search for lower electronic states, 2 runs (76 to 77 atoms): 35 to 81 s each on 16 vCPUs (AMD EPYC, Intel Xeon).", "rev-vdW-DF2 force constants of an adsorbate by finite differences in our DFT code (77 atoms): 117 s on 16 vCPUs (Intel Xeon)."]}